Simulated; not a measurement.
{"formula": "Mg2Zn3SeS4", "space_group": "I-4m2", "property": "Raman spectrum", "method": {"name": "harmonic modes at Γ, from force constants, Born charges and Raman tensors by perturbation theory in r²SCAN, with Placzek's formula for a powder's areas at 532 nm and 300 K, off resonance", "program": "The DFT code, with our own scripts for the modes, their symmetries and their areas", "known_error": "In our tests on 40 insulators, half of 110 measured Raman lines were met within 1.4%, and nine in ten within 7%; the line of largest area was the one that is measured strongest in 8 of 10 crystals (whose spectra we took from memory), and no efficiency was set against a measured one."}, "notes": ["Strongest means of largest area. Widths aren't calculated, and a narrow line may stand taller.", "Only a few kinds of bond are examined in naming a mode's motion, so it may also stretch others.", "Polar modes are given at their transverse frequencies, with only the Raman area that is scattered within about 15 cm⁻¹ of those. Their longitudinal and oblique waves scatter at other frequencies, and are left out of the lines, the total and the shares.", "Stability away from Γ wasn't calculated.", "The remaining notes are on the crystal's structure and ground state.", "The gap in r²SCAN is typically 20 to 30% too narrow, by our tests."], "caution": "Some of these results are doubtful; see the notes after them.", "values": {"lines_allowed_by_symmetry": 18, "strongest_line_cm-1": 68, "strongest_line_percent_of_area": 35, "strongest_line_efficiency_1e-9_per_cm_per_sr": 27, "total_efficiency_1e-9_per_cm_per_sr": 77, "lines": [{"frequency_cm-1": 60, "symmetry": "E", "area_percent_of_strongest": 14, "kinetic_energy_and_motion": "Se 48%, Zn 25%, Mg 16%"}, {"frequency_cm-1": 68, "symmetry": "E", "area_percent_of_strongest": 100, "kinetic_energy_and_motion": "Zn 58%, S 26%"}, {"frequency_cm-1": 90, "symmetry": "E", "area_percent_of_strongest": "<1", "kinetic_energy_and_motion": "Zn 75%, S 18%"}, {"frequency_cm-1": 103, "symmetry": "E", "area_percent_of_strongest": 34, "kinetic_energy_and_motion": "S 35%, Mg 32%, Zn 31%"}, {"frequency_cm-1": 113, "symmetry": "B2", "area_percent_of_strongest": "<1", "kinetic_energy_and_motion": "Se 46%, Zn 31%"}, {"frequency_cm-1": 118, "symmetry": "A1", "area_percent_of_strongest": 7, "kinetic_energy_and_motion": "Zn 66%, S 29%"}, {"frequency_cm-1": 183, "symmetry": "B2", "area_percent_of_strongest": "<1", "kinetic_energy_and_motion": "Zn 81%"}, {"frequency_cm-1": 258, "symmetry": "A1", "area_percent_of_strongest": 24, "kinetic_energy_and_motion": "S 52%, Mg 29%, Zn 19%"}, {"frequency_cm-1": 260, "symmetry": "E", "area_percent_of_strongest": 8, "kinetic_energy_and_motion": "S 64%, Zn 26%; stretches Zn–S"}, {"frequency_cm-1": 275, "symmetry": "B2", "area_percent_of_strongest": 9, "kinetic_energy_and_motion": "S 64%, Zn 24%; stretches Zn–S"}, {"frequency_cm-1": 278, "symmetry": "E", "area_percent_of_strongest": 12, "kinetic_energy_and_motion": "S 61%, Zn 19%, Mg 15%; stretches Zn–S"}, {"frequency_cm-1": 284, "symmetry": "E", "area_percent_of_strongest": 44, "kinetic_energy_and_motion": "Mg 57%, S 23%"}, {"frequency_cm-1": 286, "symmetry": "B2", "area_percent_of_strongest": 5, "kinetic_energy_and_motion": "S 55%, Mg 21%, Zn 17%; stretches Zn–S"}, {"frequency_cm-1": 298, "symmetry": "E", "area_percent_of_strongest": 4, "kinetic_energy_and_motion": "S 83%, Zn 16%; stretches Zn–S"}, {"frequency_cm-1": 319, "symmetry": "A1", "area_percent_of_strongest": 3, "kinetic_energy_and_motion": "S 86%; stretches Zn–S"}, {"frequency_cm-1": 343, "symmetry": "E", "area_percent_of_strongest": 3, "kinetic_energy_and_motion": "S 50%, Mg 50%; stretches Mg–S"}, {"frequency_cm-1": 372, "symmetry": "B2", "area_percent_of_strongest": "<1", "kinetic_energy_and_motion": "Mg 56%, S 33%; stretches Mg–S"}, {"frequency_cm-1": 401, "symmetry": "A1", "area_percent_of_strongest": 19, "kinetic_energy_and_motion": "Mg 66%, S 33%; stretches Mg–S"}], "optical_modes_by_where_symmetry_allows_them": {"Raman": "4A1", "Raman and infrared": "5B2 + 9E"}, "mean_electronic_permittivity": 4.81}, "structure": {"cell": {"a": 3.917, "c": 27.898}, "sites": [["Mg", "4e", 0, 0, 0.1925], ["Zn", "2a", 0, 0, 0], ["Zn", "4e", 0, 0, 0.4066], ["Se", "2c", 0, 0.5, 0.25], ["S", "4f", 0, 0.5, 0.0467], ["S", "4f", 0, 0.5, 0.6403]], "relaxed_in": "r²SCAN", "starting_structure": "a calculated one, made by putting other elements into a structure from the Materials Project or the Crystallography Open Database and relaxing it with the learned potential PET-OMat"}, "ground_state": {"method": "r²SCAN", "program": "dft", "energy_above_hull_meV_per_atom": 41, "magnetic_order": "none"}, "notes_on_the_results": {"notes": ["With a least direct gap of only 2.96 eV in r²SCAN, the Raman strengths are rough, and in our test a gap of 1.2 eV gave ZnO the wrong strongest line. They grow fast as a gap narrows, so any error in the gap shows in them, and a laser of 2.33 eV that is near the real gap, or above it, gives other strengths, by resonance."]}, "run_times": {"this_property": ["r²SCAN DFPT Γ-point phonons, permittivity and Born charges with their ground state (10 atoms, 81 k-points, further k-points of its own for the field's response): 51 s on 4 vCPUs (AMD EPYC 9R45).", "r²SCAN DFPT Raman tensors and χ⁽²⁾ with their ground state (10 atoms, 49 k-points, 200-point k-mesh for the density and further k-points of its own for the field's response): 91 s on 16 vCPUs (AMD EPYC).", "Together these used 28 vCPU-minutes."]}}